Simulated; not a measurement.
{"formula": "CaNiGe2Si", "space_group": "I4mm", "property": "relaxed structure and formation energy", "method": {"name": "r²SCAN", "program": "dft", "known_error": "On alloys and other crystals with few anions or none in our tests, it missed measured formation enthalpies by 0.05 eV per atom and volumes by 1.5% on average. Its competing phases and elements may have used any of our builds. Put on one zero, their energies agreed within 0.13 meV per atom in nine of ten, but about one magnetic run in fifty ended in another state."}, "notes": ["A learned potential took the relaxation's first steps, and DFT finished it. No distortion of lower symmetry was looked for, except any that an order of spins or orbitals brings, so the crystal may be unstable against one.", "The hull is built from a list of measured and predicted phases of these elements, in the same method. Most of those were relaxed by a learned potential and then loosely by DFT, which in a few left the potential's cell as it was.", "In our tests the cohesive energies of 22 transition metals missed by 0.4 eV per atom on average, and a compound carries its elements' errors in proportion.", "The states at the Fermi level are averaged over about 0.1 eV.", "Our list of phases has no other structure of this formula, so none was compared."], "structure": {"cell": {"a": 4.24, "c": 9.662}, "sites": [["Ca", "2a", 0, 0, 0], ["Ni", "2a", 0, 0, 0.358], ["Ge", "4b", 0, 0.5, 0.247], ["Si", "2a", 0, 0, 0.5875]], "relaxed_in": "r²SCAN", "before_relaxation": {"source": "a calculated one from the Open Quantum Materials Database", "space_group": "I4mm", "cell": {"a": 4.25, "c": 9.783}, "sites": [["Ca", "2a", 0, 0, 0], ["Ni", "2a", 0, 0, 0.3612], ["Ge", "4b", 0, 0.5, 0.2477], ["Si", "2a", 0, 0, 0.5889]]}}, "values": {"formation_energy_eV_per_atom": -0.438, "energy_above_hull_meV_per_atom": 88, "cohesive_energy_eV_per_atom": 4.27, "band_gap_eV": 0.0, "states_at_fermi_level_per_eV_per_atom": 0.32, "unenhanced_sommerfeld_coefficient_mJ_per_K2_per_mol_of_atoms": 0.76, "density_g_per_cm3": 5.2, "volume_Å3_per_atom": 17.37, "magnetic_order": "none", "dimensions_of_bonding": 3, "is_polar": true, "nearest_neighbours_Å": {"Ni–Si": 2.22, "Ni–Ge": 2.38, "Ca–Si": 3.11}, "neighbours": {"Ca": "4 Si at 3.11 Å, 8 Ge (4 at 3.19 and 4 at 3.24 Å) and 4 Ni at 3.30 Å", "Ni": "1 Si at 2.22 Å, 4 Ge at 2.38 Å and 4 Ca at 3.30 Å", "Ge": "2 Ni at 2.38 Å (126° apart), 2 Si at 2.62 Å, 4 Ge at 3.00 Å and 4 Ca (2 at 3.19 and 2 at 3.24 Å) [distorted cuboctahedron]", "Si": "1 Ni at 2.22 Å, 4 Ge at 2.62 Å and 4 Ca at 3.11 Å"}, "lowest_mixture_of_other_formulas": [{"formula": "CaGe2", "space_group": "R-3m", "share_of_atoms": 0.6, "formation_energy_eV_per_atom": -0.56, "structure_is_from": "the Materials Project"}, {"formula": "NiSi", "space_group": "Pnma", "share_of_atoms": 0.4, "formation_energy_eV_per_atom": -0.475, "structure_is_from": "the Materials Project"}], "energy_above_that_mixture_meV_per_atom": 88}, "notes_on_the_results": {"notes": ["The formation energy is relative to fcc Ca, ferromagnetic fcc Ni, diamond Ge and diamond Si.", "No lower state came from starting with parallel or opposed spins."]}, "run_times": {"relaxation_and_ground_state": ["The learned potential PET-OMat, first guess at the structure, which DFT may not use (5 atoms): 9 s on 4 vCPUs (AMD EPYC).", "r²SCAN single point, 11 runs: from 6 s (5 atoms, 512 k-points, light settings) to 18 s (10 atoms, 216 k-points, spin-polarised, light settings) on 4 vCPUs (AMD EPYC), summing to 1.9 min.", "r²SCAN single point (10 atoms, 256 k-points, spin-polarised, light settings): 11 s on 16 vCPUs (AMD EPYC).", "r²SCAN relaxation (5 atoms, 512 k-points, 5 steps): 14 s on 4 vCPUs (AMD EPYC).", "r²SCAN relaxation (5 atoms, 1,125 k-points, 5 steps): 10 s on 16 vCPUs (AMD EPYC).", "r²SCAN single point with band energies (5 atoms, 512 k-points, bands at 284 k-points): 23 s on 4 vCPUs (AMD EPYC).", "Together these used 16 vCPU-minutes."]}}